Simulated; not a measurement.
{"series": "On oxides, a metal atom takes as many tfac as its valence", "what_changes": "the surface", "about": "These values are gathered from the members' own records, and the series may have further members that aren't given here. A pair of members is compared in the methods that have both. The methods disagree on it if two put it in opposite orders, each by more than any stated margin, and it's otherwise too close to tell if one is within that margin. Signs are counted likewise. A percentage is null where the mean size is within the margin. Agreement between methods doesn't show that they're right.", "quantities": [{"quantity": "the energy to take up the last ligand from its acid, in eV", "methods_and_checks": ["A model of a step in thermal atomic layer etching. Materials and reagents are varied systematically, so this pair needn't be a known or workable etch. Each value is the energy of its equation's right side less the left, so a large positive one is a very unfavourable step. What isn't in square brackets is a gas. Each gas is the one written molecule, though some would condense or form dimers, as those of Al and Ga do strongly. Plane-wave PAW DFT, with no zero-point terms. Learned potentials proposed the structures, r²SCAN+rVV10 converged them, and any other method is a single point on those. RPBE has no dispersion term, so can put a state that dispersion binds, as it does a large adsorbed molecule, far too high. This sort missed our check against whether acetylacetone etches oxide powders continuously, a little or not at all, which tests only an order. Over 9 cases, the energy of an atom's whole removal from one flat face in r²SCAN+rVV10 put 7 of 20 like pairs (35%) in the measured order, where the mark was 75% and chance gives 50%. So these energies alone don't tell which oxides an acid etches. No other acid was tested. Split afterwards, 4 of 6 pairs of one valence were right, but only 3 of the other 14. The likely reason is that these energies lack the entropy of the gas that is used up, and so favour a metal that takes more ligands. With two or more ligands on the atom, one search alone can miss a far lower form. "], "members": [{"member": "amorphous SiO₂ with 1.4 free OH per nm²", "note": "[Si with 3 tfac, 3 H] + Htfac → [Si with 4 tfac, 4 H]. On the surface SiC₁₅H₁₂O₆F₉ is held as a cation, with a Bader charge of +0.9. With 3 tfac, 1 of the surface's own O has changed site. That state's energy includes this, on which the methods can differ much. With 3 tfac, the Si atom has moved 5.0 Å from its site, and is already partly removed. With 4 tfac, 1 of the surface's own O has changed site. That state's energy includes this, on which the methods can differ much. With 4 tfac, the Si atom has moved 3.9 Å from its site, and is already partly removed. tfac is trifluoroacetylacetonate. By a learned potential, the surface with 3 tfac on its Si atom and 3 H on its O atoms is metastable by about 0.6 eV. The reacting Si is in a strained three-membered ring, so it's probably more reactive than most of a silica surface. The whole face can rebuild to a lower form. Its own record lists a doubt.", "r²SCAN+rVV10": -0.22, "HSE06-D3(BJ)": 0.0, "rev-vdW-DF2": -0.11, "RPBE": 0.83, "ωB97M-V": -0.17}, {"member": "bare CaO(100)", "note": "[Ca with 1 tfac, 1 H] + Htfac → [Ca with 2 tfac, 2 H]. With 2 tfac, a ligand is mainly bonded to a neighbouring Ca atom. tfac is trifluoroacetylacetonate.", "r²SCAN+rVV10": -2.53, "HSE06-D3(BJ)": -2.6, "rev-vdW-DF2": -2.21, "RPBE": -1.2, "ωB97M-V": -2.61}, {"member": "bare Cu₂O(111)", "note": "[surface] + Htfac → [Cu with 1 tfac, 1 H]. tfac is trifluoroacetylacetonate. Its own record lists a doubt.", "r²SCAN+rVV10": -1.58, "HSE06-D3(BJ)": -1.47, "rev-vdW-DF2": -1.1, "RPBE": 0.09}, {"member": "bare MgO(100)", "note": "[Mg with 1 tfac, 1 H] + Htfac → [Mg with 2 tfac, 2 H]. tfac is trifluoroacetylacetonate. By a learned potential, the surface with 2 tfac on its Mg atom and 2 H on its O atoms is metastable by about 0.6 eV. Its own record lists a doubt.", "r²SCAN+rVV10": -1.35, "HSE06-D3(BJ)": -1.37, "rev-vdW-DF2": -1.12, "RPBE": -0.29, "ωB97M-V": -1.39}, {"member": "bare NiO(100)", "note": "[Ni with 1 tfac, 1 H] + Htfac → [Ni with 2 tfac, 2 H]. With 2 tfac, the Ni atom has moved 2.9 Å from its site, and is already partly removed. tfac is trifluoroacetylacetonate. HSE06-D3(BJ) is less sure here. Its own record lists a doubt.", "r²SCAN+rVV10": -1.61, "HSE06-D3(BJ)": -1.29, "rev-vdW-DF2": -1.4, "RPBE": 0.05, "ωB97M-V": -1.45}, {"member": "bare amorphous HfO₂", "note": "[Hf with 3 tfac, 3 H] + Htfac → [Hf with 4 tfac, 4 H]. With 3 tfac, the Hf atom has moved 2.9 Å from its site, and is already partly removed. With 4 tfac, the Hf atom has moved 5.3 Å from its site, and is already partly removed. tfac is trifluoroacetylacetonate. By a learned potential, the surface with 3 tfac on its Hf atom and 3 H on its O atoms is metastable by about 0.7 eV. Its own record lists a doubt.", "r²SCAN+rVV10": -0.96, "HSE06-D3(BJ)": -0.71, "rev-vdW-DF2": -0.67, "RPBE": 0.57, "ωB97M-V": -1.06}, {"member": "bare anatase TiO₂(101)", "note": "[Ti with 3 tfac, 3 H] + Htfac → [Ti with 4 tfac, 4 H]. With 3 tfac, the Ti atom has moved 3.2 Å from its site, and is already partly removed. With 4 tfac, the Ti atom has moved 3.2 Å from its site, and is already partly removed. tfac is trifluoroacetylacetonate. By a learned potential, the surface with 3 tfac on its Ti atom and 3 H on its O atoms is metastable by about 0.4 eV. Its own record lists a doubt.", "r²SCAN+rVV10": -1.24, "HSE06-D3(BJ)": -1.05, "rev-vdW-DF2": -0.8, "RPBE": 1.11, "ωB97M-V": -1.31}, {"member": "bare bixbyite In₂O₃(111)", "note": "[In with 2 tfac, 2 H] + Htfac → [In with 3 tfac, 3 H]. With 3 tfac, the In atom has moved 2.0 Å from its site, and is already partly removed. tfac is trifluoroacetylacetonate. By a learned potential, the surface with 3 tfac on its In atom and 3 H on its O atoms is metastable by about 1.2 eV. Its own record lists a doubt.", "r²SCAN+rVV10": -1.39, "HSE06-D3(BJ)": -1.24, "rev-vdW-DF2": -1.09, "RPBE": 0.24, "ωB97M-V": -1.51}, {"member": "bare bixbyite Y₂O₃(111)", "note": "[Y with 2 tfac, 2 H] + Htfac → [Y with 3 tfac, 3 H]. With 2 tfac, 2 of the surface's own O have changed site. That state's energy includes this, on which the methods can differ much. With 3 tfac, 1 of the surface's own O has changed site. That state's energy includes this, on which the methods can differ much. tfac is trifluoroacetylacetonate. By a learned potential, the surface with 3 tfac on its Y atom and 3 H on its O atoms is metastable by about 1.4 eV.", "r²SCAN+rVV10": -2.26, "HSE06-D3(BJ)": -2.31, "rev-vdW-DF2": -1.88, "RPBE": -0.56, "ωB97M-V": -2.36}, {"member": "bare hexagonal La₂O₃(0001)", "note": "[La with 2 tfac, 2 H] + Htfac → [La with 3 tfac, 3 H]. With 3 tfac, 1 of the surface's own O has changed site. That state's energy includes this, on which the methods can differ much. tfac is trifluoroacetylacetonate. Its own record lists a doubt.", "r²SCAN+rVV10": -2.58, "HSE06-D3(BJ)": -2.52, "rev-vdW-DF2": -2.09, "RPBE": -0.14, "ωB97M-V": -2.79}, {"member": "bare monoclinic HfO₂(-111)", "note": "[Hf with 3 tfac, 3 H] + Htfac → [Hf with 4 tfac, 4 H]. With 3 tfac, 1 proton lies under the surface, and no way there was calculated. So that state's energy isn't that of binding on top. With 4 tfac, the Hf atom has moved 4.2 Å from its site, and is already partly removed. tfac is trifluoroacetylacetonate. By a learned potential, the surface with 3 tfac on its Hf atom and 3 H on its O atoms is metastable by about 2.1 eV. Its own record lists a doubt.", "r²SCAN+rVV10": -1.59, "HSE06-D3(BJ)": -1.64, "rev-vdW-DF2": -1.43, "ωB97M-V": -1.73}, {"member": "bare monoclinic ZrO₂(-111)", "note": "[Zr with 3 tfac, 3 H] + Htfac → [Zr with 4 tfac, 4 H]. With 3 tfac, 1 proton lies under the surface, and no way there was calculated. So that state's energy isn't that of binding on top. With 4 tfac, 1 proton lies under the surface, and no way there was calculated. So that state's energy isn't that of binding on top. With 4 tfac, the Zr atom has moved 4.2 Å from its site, and is already partly removed. tfac is trifluoroacetylacetonate. By a learned potential, the surface with 3 tfac on its Zr atom and 3 H on its O atoms is metastable by about 2.1 eV. Its own record lists a doubt.", "r²SCAN+rVV10": -1.37, "HSE06-D3(BJ)": -1.37, "rev-vdW-DF2": -1.21, "ωB97M-V": -1.57}, {"member": "bare rutile SnO₂(110)", "note": "[Sn with 3 tfac, 3 H] + Htfac → [Sn with 4 tfac, 4 H]. With 3 tfac, the Sn atom has moved 2.2 Å from its site, and is already partly removed. With 4 tfac, the Sn atom has moved 6.6 Å from its site, and is already partly removed. tfac is trifluoroacetylacetonate. By a learned potential, the surface with 3 tfac on its Sn atom and 3 H on its O atoms is metastable by about 2.5 eV. Its own record lists a doubt.", "r²SCAN+rVV10": -1.88, "HSE06-D3(BJ)": -1.7, "rev-vdW-DF2": -1.44, "RPBE": 0.5, "ωB97M-V": -2.06}, {"member": "bare rutile TiO₂(110)", "note": "[Ti with 3 tfac, 3 H] + Htfac → [Ti with 4 tfac, 4 H]. With 3 tfac, the Ti atom has moved 6.2 Å from its site, and is already partly removed. With 4 tfac, the Ti atom has moved 6.2 Å from its site, and is already partly removed. tfac is trifluoroacetylacetonate. By a learned potential, the surface with 3 tfac on its Ti atom and 3 H on its O atoms is metastable by about 0.7 eV. Its own record lists a doubt.", "r²SCAN+rVV10": -1.33, "HSE06-D3(BJ)": -1.02, "rev-vdW-DF2": -0.85, "RPBE": 1.78, "ωB97M-V": -1.36}, {"member": "bare wurtzite ZnO(10-10)", "note": "[Zn with 1 tfac, 1 H] + Htfac → [Zn with 2 tfac, 2 H]. tfac is trifluoroacetylacetonate. By a learned potential, the surface with 2 tfac on its Zn atom and 2 H on its O atoms is metastable by about 0.8 eV. Its own record lists a doubt.", "r²SCAN+rVV10": -1.75, "HSE06-D3(BJ)": -1.6, "rev-vdW-DF2": -1.35, "RPBE": -0.2, "ωB97M-V": -1.83}, {"member": "bare β-Ga₂O₃(010)", "note": "[Ga with 2 tfac, 2 H] + Htfac → [Ga with 3 tfac, 3 H]. With 2 tfac, 1 of the surface's own O has changed site. That state's energy includes this, on which the methods can differ much. With 2 tfac, the Ga atom has moved 3.8 Å from its site, and is already partly removed. With 3 tfac, 1 of the surface's own O has changed site. That state's energy includes this, on which the methods can differ much. With 3 tfac, the Ga atom has moved 3.8 Å from its site, and is already partly removed. tfac is trifluoroacetylacetonate. The whole face can rebuild to a lower form. Its own record lists a doubt.", "r²SCAN+rVV10": -2.32, "HSE06-D3(BJ)": -2.05, "rev-vdW-DF2": -1.73, "RPBE": 0.3, "ωB97M-V": -2.47}]}, {"quantity": "the energy for the atom to leave with its ligands, in eV", "methods_and_checks": ["A model of a step in thermal atomic layer etching. Materials and reagents are varied systematically, so this pair needn't be a known or workable etch. Each value is the energy of its equation's right side less the left, so a large positive one is a very unfavourable step. What isn't in square brackets is a gas. Each gas is the one written molecule, though some would condense or form dimers, as those of Al and Ga do strongly. Plane-wave PAW DFT, with no zero-point terms. Learned potentials proposed the structures, r²SCAN+rVV10 converged them, and any other method is a single point on those. RPBE has no dispersion term, so can put a state that dispersion binds, as it does a large adsorbed molecule, far too high. This sort missed our check against whether acetylacetone etches oxide powders continuously, a little or not at all, which tests only an order. Over 9 cases, the energy of an atom's whole removal from one flat face in r²SCAN+rVV10 put 7 of 20 like pairs (35%) in the measured order, where the mark was 75% and chance gives 50%. So these energies alone don't tell which oxides an acid etches. No other acid was tested. Split afterwards, 4 of 6 pairs of one valence were right, but only 3 of the other 14. The likely reason is that these energies lack the entropy of the gas that is used up, and so favour a metal that takes more ligands. With two or more ligands on the atom, one search alone can miss a far lower form. "], "members": [{"member": "amorphous SiO₂ with 1.4 free OH per nm²", "note": "[Si with 4 tfac, 4 H] → [vacancy, 4 H] + Si(tfac)₄. With 4 tfac, 1 of the surface's own O has changed site. That state's energy includes this, on which the methods can differ much. With 4 tfac, the Si atom has moved 3.9 Å from its site, and is already partly removed. Around the vacancy, 1 proton lies under the surface, and no way there was calculated. So that state's energy isn't that of binding on top. Around the vacancy, 1 of the surface's own O has changed site. That state's energy includes this, on which the methods can differ much. By a learned potential, the surface without its Si atom and with 4 H in its place is metastable by about 1.1 eV. The reacting Si is in a strained three-membered ring, so it's probably more reactive than most of a silica surface. The whole face can rebuild to a lower form. Its own record lists a doubt.", "r²SCAN+rVV10": 2.26, "HSE06-D3(BJ)": 2.12, "rev-vdW-DF2": 2.01, "RPBE": -0.29, "ωB97M-V": 2.17}, {"member": "bare CaO(100)", "note": "[Ca with 2 tfac, 2 H] → [vacancy, 2 H] + Ca(tfac)₂. With 2 tfac, a ligand is mainly bonded to a neighbouring Ca atom.", "r²SCAN+rVV10": 4.43, "HSE06-D3(BJ)": 4.77, "rev-vdW-DF2": 3.82, "RPBE": 1.37, "ωB97M-V": 4.53}, {"member": "bare Cu₂O(111)", "note": "[Cu with 1 tfac, 1 H] → [vacancy, 1 H] + Cu(tfac). Around the vacancy, 1 of the surface's own O has changed site. That state's energy includes this, on which the methods can differ much. In the surface without its Cu atom and with 1 H in its place, the gap has all but closed in r²SCAN+rVV10, and the methods can differ much over that. In r²SCAN+rVV10 the vacancy can heal by 0.2 eV. RPBE and rev-vdW-DF2 are less sure here. Its own record lists a doubt.", "r²SCAN+rVV10": 3.26, "HSE06-D3(BJ)": 3.99, "rev-vdW-DF2": 2.57, "RPBE": 0.94}, {"member": "bare MgO(100)", "note": "[Mg with 2 tfac, 2 H] → [vacancy, 2 H] + Mg(tfac)₂. By a learned potential, the surface with 2 tfac on its Mg atom and 2 H on its O atoms is metastable by about 0.6 eV. Its own record lists a doubt.", "r²SCAN+rVV10": 2.92, "HSE06-D3(BJ)": 3.26, "rev-vdW-DF2": 2.33, "RPBE": 0.2, "ωB97M-V": 2.95}, {"member": "bare NiO(100)", "note": "[Ni with 2 tfac, 2 H] → [vacancy, 2 H] + Ni(tfac)₂. With 2 tfac, the Ni atom has moved 2.9 Å from its site, and is already partly removed. In r²SCAN+rVV10 another spin of Ni(tfac)₂ lies within 0.3 eV, which the other methods didn't calculate and may prefer. The Ni ion's spin changes, on which methods differ much. HSE06-D3(BJ) is less sure here. Its own record lists a doubt.", "r²SCAN+rVV10": 3.24, "HSE06-D3(BJ)": 3.07, "rev-vdW-DF2": 1.75, "RPBE": -1.17, "ωB97M-V": 3.42}, {"member": "bare amorphous HfO₂", "note": "[Hf with 4 tfac, 4 H] → [vacancy, 4 H] + Hf(tfac)₄. With 4 tfac, the Hf atom has moved 5.3 Å from its site, and is already partly removed. By a learned potential, the surface with 4 tfac on its Hf atom and 4 H on its O atoms is metastable by about 0.2 eV. Its own record lists a doubt.", "r²SCAN+rVV10": 2.97, "HSE06-D3(BJ)": 3.04, "rev-vdW-DF2": 2.29, "RPBE": -1.18, "ωB97M-V": 3.19}, {"member": "bare anatase TiO₂(101)", "note": "[Ti with 4 tfac, 4 H] → [vacancy, 4 H] + Ti(tfac)₄. With 4 tfac, the Ti atom has moved 3.2 Å from its site, and is already partly removed. Around the vacancy, 1 proton lies under the surface, and no way there was calculated. So that state's energy isn't that of binding on top. Its own record lists a doubt.", "r²SCAN+rVV10": 3.41, "HSE06-D3(BJ)": 3.66, "rev-vdW-DF2": 2.6, "RPBE": -1.09, "ωB97M-V": 3.64}, {"member": "bare bixbyite In₂O₃(111)", "note": "[In with 3 tfac, 3 H] → [vacancy, 3 H] + In(tfac)₃. With 3 tfac, the In atom has moved 2.0 Å from its site, and is already partly removed. By a learned potential, the surface with 3 tfac on its In atom and 3 H on its O atoms is metastable by about 1.2 eV. Its own record lists a doubt.", "r²SCAN+rVV10": 3.95, "HSE06-D3(BJ)": 3.68, "rev-vdW-DF2": 2.88, "RPBE": -0.78, "ωB97M-V": 4.17}, {"member": "bare bixbyite Y₂O₃(111)", "note": "[Y with 3 tfac, 3 H] → [vacancy, 3 H] + Y(tfac)₃. With 3 tfac, 1 of the surface's own O has changed site. That state's energy includes this, on which the methods can differ much. By a learned potential, the surface with 3 tfac on its Y atom and 3 H on its O atoms is metastable by about 1.4 eV.", "r²SCAN+rVV10": 6.47, "HSE06-D3(BJ)": 6.29, "rev-vdW-DF2": 5.45, "RPBE": 1.34, "ωB97M-V": 6.78}, {"member": "bare hexagonal La₂O₃(0001)", "note": "[La with 3 tfac, 3 H] → [vacancy, 3 H] + La(tfac)₃. With 3 tfac, 1 of the surface's own O has changed site. That state's energy includes this, on which the methods can differ much. Its own record lists a doubt.", "r²SCAN+rVV10": 5.29, "HSE06-D3(BJ)": 5.4, "rev-vdW-DF2": 4.16, "RPBE": -0.85, "ωB97M-V": 5.5}, {"member": "bare monoclinic HfO₂(-111)", "note": "[Hf with 4 tfac, 4 H] → [vacancy, 4 H] + Hf(tfac)₄. With 4 tfac, the Hf atom has moved 4.2 Å from its site, and is already partly removed. Its own record lists a doubt.", "r²SCAN+rVV10": 4.63, "HSE06-D3(BJ)": 4.7, "rev-vdW-DF2": 3.65, "RPBE": -0.89, "ωB97M-V": 4.96}, {"member": "bare monoclinic ZrO₂(-111)", "note": "[Zr with 4 tfac, 4 H] → [vacancy, 4 H] + Zr(tfac)₄. With 4 tfac, 1 proton lies under the surface, and no way there was calculated. So that state's energy isn't that of binding on top. With 4 tfac, the Zr atom has moved 4.2 Å from its site, and is already partly removed. Its own record lists a doubt.", "r²SCAN+rVV10": 4.32, "HSE06-D3(BJ)": 4.6, "rev-vdW-DF2": 3.5, "RPBE": -0.89, "ωB97M-V": 4.75}, {"member": "bare rutile SnO₂(110)", "note": "[Sn with 4 tfac, 4 H] → [vacancy, 4 H] + Sn(tfac)₄. With 4 tfac, the Sn atom has moved 6.6 Å from its site, and is already partly removed. By a learned potential, the surface with 4 tfac on its Sn atom and 4 H on its O atoms is metastable by about 1.5 eV. Its own record lists a doubt.", "r²SCAN+rVV10": 4.58, "HSE06-D3(BJ)": 4.43, "rev-vdW-DF2": 3.34, "RPBE": -1.69, "ωB97M-V": 5.08}, {"member": "bare rutile TiO₂(110)", "note": "[Ti with 4 tfac, 4 H] → [vacancy, 4 H] + Ti(tfac)₄. With 4 tfac, the Ti atom has moved 6.2 Å from its site, and is already partly removed. Its own record lists a doubt.", "r²SCAN+rVV10": 3.73, "HSE06-D3(BJ)": 3.83, "rev-vdW-DF2": 2.87, "RPBE": -2.2, "ωB97M-V": 4.01}, {"member": "bare wurtzite ZnO(10-10)", "note": "[Zn with 2 tfac, 2 H] → [vacancy, 2 H] + Zn(tfac)₂. By a learned potential, the surface with 2 tfac on its Zn atom and 2 H on its O atoms is metastable by about 0.8 eV. Its own record lists a doubt.", "r²SCAN+rVV10": 3.27, "HSE06-D3(BJ)": 3.07, "rev-vdW-DF2": 2.54, "RPBE": 0.22, "ωB97M-V": 3.32}, {"member": "bare β-Ga₂O₃(010)", "note": "[Ga with 3 tfac, 3 H] → [vacancy, 3 H] + Ga(tfac)₃. With 3 tfac, 1 of the surface's own O has changed site. That state's energy includes this, on which the methods can differ much. With 3 tfac, the Ga atom has moved 3.8 Å from its site, and is already partly removed. Around the vacancy, 1 of the surface's own O has changed site. That state's energy includes this, on which the methods can differ much. The whole face can rebuild to a lower form. Its own record lists a doubt.", "r²SCAN+rVV10": 4.25, "HSE06-D3(BJ)": 4.04, "rev-vdW-DF2": 3.31, "RPBE": -0.18, "ωB97M-V": 4.37}], "agreement": {"margin": 0.03, "all methods but RPBE": {"on_each_member's_sign": {"agree": 16, "disagree": 0}, "on_each_pair's_order": {"agree": 100, "disagree": 15, "too_close_to_tell": 5}}, "all methods": {"on_each_member's_sign": {"agree": 5, "disagree": 11}, "on_each_pair's_order": {"agree": 55, "disagree": 59, "too_close_to_tell": 6}}, "HSE06-D3(BJ) against r²SCAN+rVV10": {"on_each_member's_sign": {"agree": 16, "disagree": 0}, "on_each_pair's_order": {"agree": 104, "disagree": 10, "too_close_to_tell": 6}, "mean_difference": 0.0606, "mean_absolute_difference_as_percent_of_the_mean_size": 5.7, "mean_absolute_difference_in_changes_between_members_as_percent_of_their_mean_size": 26.5}, "rev-vdW-DF2 against r²SCAN+rVV10": {"on_each_member's_sign": {"agree": 16, "disagree": 0}, "on_each_pair's_order": {"agree": 107, "disagree": 7, "too_close_to_tell": 6}, "mean_difference": -0.869, "mean_absolute_difference_as_percent_of_the_mean_size": 22.1, "mean_absolute_difference_in_changes_between_members_as_percent_of_their_mean_size": 28.7}, "ωB97M-V against r²SCAN+rVV10": {"on_each_member's_sign": {"agree": 15, "disagree": 0}, "on_each_pair's_order": {"agree": 102, "disagree": 2, "too_close_to_tell": 1}, "mean_difference": 0.208, "mean_absolute_difference_as_percent_of_the_mean_size": 5.5, "mean_absolute_difference_in_changes_between_members_as_percent_of_their_mean_size": 14.8}, "RPBE against r²SCAN+rVV10": {"on_each_member's_sign": {"agree": 5, "disagree": 11}, "on_each_pair's_order": {"agree": 60, "disagree": 53, "too_close_to_tell": 7}, "mean_difference": -4.38, "mean_absolute_difference_as_percent_of_the_mean_size": 111.3, "mean_absolute_difference_in_changes_between_members_as_percent_of_their_mean_size": 131.3}}}, {"quantity": "the energy of the whole removal from this site, in eV", "methods_and_checks": ["A model of a step in thermal atomic layer etching. Materials and reagents are varied systematically, so this pair needn't be a known or workable etch. Each value is the energy of its equation's right side less the left, so a large positive one is a very unfavourable step. What isn't in square brackets is a gas. Each gas is the one written molecule, though some would condense or form dimers, as those of Al and Ga do strongly. Plane-wave PAW DFT, with no zero-point terms. Learned potentials proposed the structures, r²SCAN+rVV10 converged them, and any other method is a single point on those. RPBE has no dispersion term, so can put a state that dispersion binds, as it does a large adsorbed molecule, far too high. This sort missed our check against whether acetylacetone etches oxide powders continuously, a little or not at all, which tests only an order. Over 9 cases, the energy of an atom's whole removal from one flat face in r²SCAN+rVV10 put 7 of 20 like pairs (35%) in the measured order, where the mark was 75% and chance gives 50%. So these energies alone don't tell which oxides an acid etches. No other acid was tested. Split afterwards, 4 of 6 pairs of one valence were right, but only 3 of the other 14. The likely reason is that these energies lack the entropy of the gas that is used up, and so favour a metal that takes more ligands. With two or more ligands on the atom, one search alone can miss a far lower form. "], "members": [{"member": "amorphous SiO₂ with 1.4 free OH per nm²", "note": "[surface] + 4 Htfac → [vacancy, 4 H] + Si(tfac)₄. Around the vacancy, 1 proton lies under the surface, and no way there was calculated. So that state's energy isn't that of binding on top. Around the vacancy, 1 of the surface's own O has changed site. That state's energy includes this, on which the methods can differ much. By a learned potential, the surface without its Si atom and with 4 H in its place is metastable by about 1.1 eV. The reacting Si is in a strained three-membered ring, so it's probably more reactive than most of a silica surface. The whole face can rebuild to a lower form. Its own record lists a doubt.", "r²SCAN+rVV10": -1.93, "HSE06-D3(BJ)": -1.65, "rev-vdW-DF2": -1.41, "RPBE": 0.46, "ωB97M-V": -2.09}, {"member": "bare CaO(100)", "note": "[surface] + 2 Htfac → [vacancy, 2 H] + Ca(tfac)₂.", "r²SCAN+rVV10": -0.74, "HSE06-D3(BJ)": -0.53, "rev-vdW-DF2": -0.64, "RPBE": -0.99, "ωB97M-V": -0.77}, {"member": "bare Cu₂O(111)", "note": "[surface] + Htfac → [vacancy, 1 H] + Cu(tfac). Around the vacancy, 1 of the surface's own O has changed site. That state's energy includes this, on which the methods can differ much. In the surface without its Cu atom and with 1 H in its place, the gap has all but closed in r²SCAN+rVV10, and the methods can differ much over that. In r²SCAN+rVV10 the vacancy can heal by 0.2 eV. RPBE and rev-vdW-DF2 are less sure here. Its own record lists a doubt.", "r²SCAN+rVV10": 1.67, "HSE06-D3(BJ)": 2.52, "rev-vdW-DF2": 1.47, "RPBE": 1.03}, {"member": "bare MgO(100)", "note": "[surface] + 2 Htfac → [vacancy, 2 H] + Mg(tfac)₂. Its own record lists a doubt.", "r²SCAN+rVV10": -0.21, "HSE06-D3(BJ)": 0.07, "rev-vdW-DF2": -0.13, "RPBE": -0.15, "ωB97M-V": -0.25}, {"member": "bare NiO(100)", "note": "[surface] + 2 Htfac → [vacancy, 2 H] + Ni(tfac)₂. In r²SCAN+rVV10 another spin of Ni(tfac)₂ lies within 0.3 eV, which the other methods didn't calculate and may prefer. The Ni ion's spin changes, on which methods differ much. HSE06-D3(BJ) is less sure here. Its own record lists a doubt.", "r²SCAN+rVV10": -0.09, "HSE06-D3(BJ)": 0.37, "rev-vdW-DF2": -0.75, "RPBE": -0.42, "ωB97M-V": 0.28}, {"member": "bare amorphous HfO₂", "note": "[surface] + 4 Htfac → [vacancy, 4 H] + Hf(tfac)₄. Its own record lists a doubt.", "r²SCAN+rVV10": -4.31, "HSE06-D3(BJ)": -3.82, "rev-vdW-DF2": -3.66, "RPBE": -2.16, "ωB97M-V": -4.47}, {"member": "bare anatase TiO₂(101)", "note": "[surface] + 4 Htfac → [vacancy, 4 H] + Ti(tfac)₄. Around the vacancy, 1 proton lies under the surface, and no way there was calculated. So that state's energy isn't that of binding on top. Its own record lists a doubt.", "r²SCAN+rVV10": -1.18, "HSE06-D3(BJ)": -0.42, "rev-vdW-DF2": -0.82, "RPBE": 0.79, "ωB97M-V": -1.16}, {"member": "bare bixbyite In₂O₃(111)", "note": "[surface] + 3 Htfac → [vacancy, 3 H] + In(tfac)₃. Its own record lists a doubt.", "r²SCAN+rVV10": -1.27, "HSE06-D3(BJ)": -1.06, "rev-vdW-DF2": -0.88, "RPBE": -0.5, "ωB97M-V": -1.35}, {"member": "bare bixbyite Y₂O₃(111)", "note": "[surface] + 3 Htfac → [vacancy, 3 H] + Y(tfac)₃.", "r²SCAN+rVV10": -1.83, "HSE06-D3(BJ)": -1.72, "rev-vdW-DF2": -1.63, "RPBE": -1.69, "ωB97M-V": -1.97}, {"member": "bare hexagonal La₂O₃(0001)", "note": "[surface] + 3 Htfac → [vacancy, 3 H] + La(tfac)₃. Its own record lists a doubt.", "r²SCAN+rVV10": -2.02, "HSE06-D3(BJ)": -1.96, "rev-vdW-DF2": -1.85, "RPBE": -2.22, "ωB97M-V": -2.27}, {"member": "bare monoclinic HfO₂(-111)", "note": "[surface] + 4 Htfac → [vacancy, 4 H] + Hf(tfac)₄. Its own record lists a doubt.", "r²SCAN+rVV10": -2.84, "HSE06-D3(BJ)": -2.31, "rev-vdW-DF2": -2.36, "RPBE": -1.06, "ωB97M-V": -2.97}, {"member": "bare monoclinic ZrO₂(-111)", "note": "[surface] + 4 Htfac → [vacancy, 4 H] + Zr(tfac)₄. Its own record lists a doubt.", "r²SCAN+rVV10": -2.75, "HSE06-D3(BJ)": -2.18, "rev-vdW-DF2": -2.3, "RPBE": -1.03, "ωB97M-V": -2.9}, {"member": "bare rutile SnO₂(110)", "note": "[surface] + 4 Htfac → [vacancy, 4 H] + Sn(tfac)₄. Its own record lists a doubt.", "r²SCAN+rVV10": -1.77, "HSE06-D3(BJ)": -1.09, "rev-vdW-DF2": -1.19, "RPBE": 0.21, "ωB97M-V": -1.83}, {"member": "bare rutile TiO₂(110)", "note": "[surface] + 4 Htfac → [vacancy, 4 H] + Ti(tfac)₄. Its own record lists a doubt.", "r²SCAN+rVV10": -1.51, "HSE06-D3(BJ)": -0.8, "rev-vdW-DF2": -1.05, "RPBE": 0.59, "ωB97M-V": -1.53}, {"member": "bare wurtzite ZnO(10-10)", "note": "[surface] + 2 Htfac → [vacancy, 2 H] + Zn(tfac)₂. Its own record lists a doubt.", "r²SCAN+rVV10": -0.97, "HSE06-D3(BJ)": -0.88, "rev-vdW-DF2": -0.86, "RPBE": -0.95, "ωB97M-V": -1.11}, {"member": "bare β-Ga₂O₃(010)", "note": "[surface] + 3 Htfac → [vacancy, 3 H] + Ga(tfac)₃. Around the vacancy, 1 of the surface's own O has changed site. That state's energy includes this, on which the methods can differ much. The whole face can rebuild to a lower form. Its own record lists a doubt.", "r²SCAN+rVV10": -4.19, "HSE06-D3(BJ)": -3.91, "rev-vdW-DF2": -3.62, "RPBE": -3.05, "ωB97M-V": -4.22}], "agreement": {"margin": 0.03, "all methods but RPBE": {"on_each_member's_sign": {"agree": 14, "disagree": 2}, "on_each_pair's_order": {"agree": 110, "disagree": 8, "too_close_to_tell": 2}}, "all methods": {"on_each_member's_sign": {"agree": 10, "disagree": 6}, "on_each_pair's_order": {"agree": 87, "disagree": 32, "too_close_to_tell": 1}}, "HSE06-D3(BJ) against r²SCAN+rVV10": {"on_each_member's_sign": {"agree": 14, "disagree": 2}, "on_each_pair's_order": {"agree": 113, "disagree": 6, "too_close_to_tell": 1}, "mean_difference": 0.411, "mean_absolute_difference_as_percent_of_the_mean_size": 22.4, "mean_absolute_difference_in_changes_between_members_as_percent_of_their_mean_size": 17.7}, "rev-vdW-DF2 against r²SCAN+rVV10": {"on_each_member's_sign": {"agree": 16, "disagree": 0}, "on_each_pair's_order": {"agree": 115, "disagree": 4, "too_close_to_tell": 1}, "mean_difference": 0.266, "mean_absolute_difference_as_percent_of_the_mean_size": 20.4, "mean_absolute_difference_in_changes_between_members_as_percent_of_their_mean_size": 21.6}, "ωB97M-V against r²SCAN+rVV10": {"on_each_member's_sign": {"agree": 14, "disagree": 1}, "on_each_pair's_order": {"agree": 105, "disagree": 0}, "mean_difference": -0.0667, "mean_absolute_difference_as_percent_of_the_mean_size": 6.4, "mean_absolute_difference_in_changes_between_members_as_percent_of_their_mean_size": 9.6}, "RPBE against r²SCAN+rVV10": {"on_each_member's_sign": {"agree": 12, "disagree": 4}, "on_each_pair's_order": {"agree": 88, "disagree": 31, "too_close_to_tell": 1}, "mean_difference": 0.925, "mean_absolute_difference_as_percent_of_the_mean_size": 60.2, "mean_absolute_difference_in_changes_between_members_as_percent_of_their_mean_size": 74.1}}}, {"quantity": "the energy of the whole removal from the bulk crystal, in eV", "methods_and_checks": ["A model of a step in thermal atomic layer etching. Materials and reagents are varied systematically, so this pair needn't be a known or workable etch. Each value is the energy of its equation's right side less the left, so a large positive one is a very unfavourable step. What isn't in square brackets is a gas. Each gas is the one written molecule, though some would condense or form dimers, as those of Al and Ga do strongly. Plane-wave PAW DFT, with no zero-point terms. Learned potentials proposed the structures, r²SCAN+rVV10 converged them, and any other method is a single point on those. RPBE has no dispersion term, so can put a state that dispersion binds, as it does a large adsorbed molecule, far too high. This sort missed our check against whether acetylacetone etches oxide powders continuously, a little or not at all, which tests only an order. Over 9 cases, the energy of an atom's whole removal from one flat face in r²SCAN+rVV10 put 7 of 20 like pairs (35%) in the measured order, where the mark was 75% and chance gives 50%. So these energies alone don't tell which oxides an acid etches. No other acid was tested. Split afterwards, 4 of 6 pairs of one valence were right, but only 3 of the other 14. The likely reason is that these energies lack the entropy of the gas that is used up, and so favour a metal that takes more ligands. With two or more ligands on the atom, one search alone can miss a far lower form. "], "members": [{"member": "bare CaO(100)", "note": "[Ca's share of the crystal] + 2 Htfac → Ca(tfac)₂ + H₂O. It doesn't depend on the face.", "r²SCAN+rVV10": 0.07, "HSE06-D3(BJ)": 0.2, "rev-vdW-DF2": 0.04, "RPBE": -0.62, "ωB97M-V": -0.06}, {"member": "bare Cu₂O(111)", "note": "[Cu's share of the crystal] + Htfac → Cu(tfac) + 0.5 H₂O. It doesn't depend on the face. Its own record lists a doubt.", "r²SCAN+rVV10": 1.96, "HSE06-D3(BJ)": 1.82, "rev-vdW-DF2": 1.67, "RPBE": 1.2}, {"member": "bare MgO(100)", "note": "[Mg's share of the crystal] + 2 Htfac → Mg(tfac)₂ + H₂O. It doesn't depend on the face. Its own record lists a doubt.", "r²SCAN+rVV10": 0.24, "HSE06-D3(BJ)": 0.43, "rev-vdW-DF2": 0.13, "RPBE": -0.36, "ωB97M-V": 0.14}, {"member": "bare NiO(100)", "note": "[Ni's share of the crystal] + 2 Htfac → Ni(tfac)₂ + H₂O. In r²SCAN+rVV10 another spin of Ni(tfac)₂ lies within 0.3 eV, which the other methods didn't calculate and may prefer. The Ni ion's spin changes, on which methods differ much. It doesn't depend on the face. Its own record lists a doubt.", "r²SCAN+rVV10": 0.33, "HSE06-D3(BJ)": 0.57, "rev-vdW-DF2": -0.42, "RPBE": -0.72, "ωB97M-V": 0.53}, {"member": "bare anatase TiO₂(101)", "note": "[Ti's share of the crystal] + 4 Htfac → Ti(tfac)₄ + 2 H₂O. It doesn't depend on the face. Its own record lists a doubt.", "r²SCAN+rVV10": 0.38, "HSE06-D3(BJ)": 0.93, "rev-vdW-DF2": 0.48, "RPBE": 1.15, "ωB97M-V": 0.35}, {"member": "bare bixbyite In₂O₃(111)", "note": "[In's share of the crystal] + 3 Htfac → In(tfac)₃ + 1.5 H₂O. It doesn't depend on the face. Its own record lists a doubt.", "r²SCAN+rVV10": -0.04, "HSE06-D3(BJ)": 0.09, "rev-vdW-DF2": 0.04, "RPBE": -0.18, "ωB97M-V": -0.17}, {"member": "bare bixbyite Y₂O₃(111)", "note": "[Y's share of the crystal] + 3 Htfac → Y(tfac)₃ + 1.5 H₂O. It doesn't depend on the face.", "r²SCAN+rVV10": -0.42, "HSE06-D3(BJ)": -0.32, "rev-vdW-DF2": -0.38, "RPBE": -0.81, "ωB97M-V": -0.59}, {"member": "bare hexagonal La₂O₃(0001)", "note": "[La's share of the crystal] + 3 Htfac → La(tfac)₃ + 1.5 H₂O. It doesn't depend on the face. Its own record lists a doubt.", "r²SCAN+rVV10": -0.49, "HSE06-D3(BJ)": -0.38, "rev-vdW-DF2": -0.47, "RPBE": -1.12, "ωB97M-V": -0.7}, {"member": "bare monoclinic HfO₂(-111)", "note": "[Hf's share of the crystal] + 4 Htfac → Hf(tfac)₄ + 2 H₂O. It doesn't depend on the face. Its own record lists a doubt.", "r²SCAN+rVV10": -0.33, "HSE06-D3(BJ)": 0.04, "rev-vdW-DF2": -0.19, "RPBE": 0.26, "ωB97M-V": -0.52}, {"member": "bare monoclinic ZrO₂(-111)", "note": "[Zr's share of the crystal] + 4 Htfac → Zr(tfac)₄ + 2 H₂O. It doesn't depend on the face. Its own record lists a doubt.", "r²SCAN+rVV10": -0.42, "HSE06-D3(BJ)": 0.04, "rev-vdW-DF2": -0.26, "RPBE": 0.19, "ωB97M-V": -0.58}, {"member": "bare rutile SnO₂(110)", "note": "[Sn's share of the crystal] + 4 Htfac → Sn(tfac)₄ + 2 H₂O. It doesn't depend on the face. Its own record lists a doubt.", "r²SCAN+rVV10": 0.74, "HSE06-D3(BJ)": 1.18, "rev-vdW-DF2": 0.84, "RPBE": 1.38, "ωB97M-V": 0.69}, {"member": "bare rutile TiO₂(110)", "note": "[Ti's share of the crystal] + 4 Htfac → Ti(tfac)₄ + 2 H₂O. It doesn't depend on the face. Its own record lists a doubt.", "r²SCAN+rVV10": 0.37, "HSE06-D3(BJ)": 0.91, "rev-vdW-DF2": 0.46, "RPBE": 1.01, "ωB97M-V": 0.37}, {"member": "bare wurtzite ZnO(10-10)", "note": "[Zn's share of the crystal] + 2 Htfac → Zn(tfac)₂ + H₂O. It doesn't depend on the face. Its own record lists a doubt.", "r²SCAN+rVV10": 0.28, "HSE06-D3(BJ)": 0.27, "rev-vdW-DF2": 0.24, "RPBE": -0.2, "ωB97M-V": 0.15}, {"member": "bare β-Ga₂O₃(010)", "note": "[Ga's share of the crystal] + 3 Htfac → Ga(tfac)₃ + 1.5 H₂O. It doesn't depend on the face. Its own record lists a doubt.", "r²SCAN+rVV10": -0.21, "HSE06-D3(BJ)": -0.04, "rev-vdW-DF2": -0.1, "RPBE": -0.13, "ωB97M-V": -0.29}], "agreement": {"margin": 0.03, "all methods but RPBE": {"on_each_member's_sign": {"agree": 9, "disagree": 5}, "on_each_pair's_order": {"agree": 74, "disagree": 13, "too_close_to_tell": 4}}, "all methods": {"on_each_member's_sign": {"agree": 7, "disagree": 7}, "on_each_pair's_order": {"agree": 59, "disagree": 28, "too_close_to_tell": 4}}, "HSE06-D3(BJ) against r²SCAN+rVV10": {"on_each_member's_sign": {"agree": 11, "disagree": 3}, "on_each_pair's_order": {"agree": 85, "disagree": 3, "too_close_to_tell": 3}, "mean_difference": 0.234, "mean_absolute_difference_as_percent_of_the_mean_size": 57.0, "mean_absolute_difference_in_changes_between_members_as_percent_of_their_mean_size": 36.5}, "rev-vdW-DF2 against r²SCAN+rVV10": {"on_each_member's_sign": {"agree": 12, "disagree": 2}, "on_each_pair's_order": {"agree": 80, "disagree": 8, "too_close_to_tell": 3}, "mean_difference": -0.0271, "mean_absolute_difference_as_percent_of_the_mean_size": 32.8, "mean_absolute_difference_in_changes_between_members_as_percent_of_their_mean_size": 33.7}, "ωB97M-V against r²SCAN+rVV10": {"on_each_member's_sign": {"agree": 12, "disagree": 1}, "on_each_pair's_order": {"agree": 73, "disagree": 2, "too_close_to_tell": 3}, "mean_difference": -0.0908, "mean_absolute_difference_as_percent_of_the_mean_size": 36.6, "mean_absolute_difference_in_changes_between_members_as_percent_of_their_mean_size": 24.9}, "RPBE against r²SCAN+rVV10": {"on_each_member's_sign": {"agree": 8, "disagree": 6}, "on_each_pair's_order": {"agree": 64, "disagree": 24, "too_close_to_tell": 3}, "mean_difference": -0.101, "mean_absolute_difference_as_percent_of_the_mean_size": 128.5, "mean_absolute_difference_in_changes_between_members_as_percent_of_their_mean_size": 111.6}}}]}